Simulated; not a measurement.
{"formula": "Ru5Al4Ge", "space_group": "P4/mmm", "property": "plasma frequency and Fermi velocity", "method": {"name": "r²SCAN", "program": "The DFT code and BoltzTraP2 26.3.1", "known_error": "In our tests on 28 metals, its plasma frequencies missed the measured ones by 13% in the median and were mostly too high, most of all in the magnets Fe and FeSn, at 1.7 and 2.6 times the measured."}, "notes": ["BoltzTraP2 interpolated the bands from 952 irreducible k-points. The sums over the Fermi surface are at 300 K, without spin–orbit coupling. The plasma frequency is Drude's, unscreened. All electrons are taken to have one mean free path λ, which isn't calculated. Correlations that make electrons heavier are left out."], "structure": {"cell": {"a": 2.987, "c": 14.906}, "sites": [["Ru", "1a", 0, 0, 0], ["Ru", "2g", 0, 0, 0.1999], ["Ru", "2g", 0, 0, 0.4029], ["Al", "2h", 0.5, 0.5, 0.0995], ["Al", "2h", 0.5, 0.5, 0.2974], ["Ge", "1d", 0.5, 0.5, 0.5]], "relaxed_in": "r²SCAN", "starting_structure": "a calculated one from the Alexandria database"}, "values": {"plasma_frequency_eV": 6.84, "rms_fermi_velocity_1e5_m_per_s": 5.9, "resistivity_times_mean_free_path_1e-16_ohm_m2": 7.35, "lowest_plasma_frequency_eV": 5.95, "highest_plasma_frequency_eV": 7.24, "resistivity_times_mean_free_path_along_best_axis_1e-16_ohm_m2": 6.55, "resistivity_times_mean_free_path_along_worst_axis_1e-16_ohm_m2": 9.73}, "ground_state": {"method": "r²SCAN", "program": "dft", "energy_above_hull_meV_per_atom": 21, "magnetic_order": "none"}, "notes_on_the_results": {"notes": ["The plasma frequency is 7.24 eV in the ab plane and 5.95 along c, with a root mean square of 6.84. On their own k-mesh, these sums have 0.68 states per eV and atom at the Fermi level.", "The resistivity times λ is 6.55 × 10⁻¹⁶ Ω m² in the ab plane and 9.73 along c, with a harmonic mean of 7.35."]}, "run_times": {"this_property": ["r²SCAN single point with band energies (10 atoms, 324 k-points, bands at 70 k-points): 16 s on 4 vCPUs (AMD EPYC).", "r²SCAN single point with band energies, 6 runs (10 atoms, 324 k-points): from 7 s (bands at 387 k-points) to 17 s (bands at 952 k-points) on 16 vCPUs (AMD EPYC), summing to 65 s.", "BoltzTraP2, band interpolation and Boltzmann transport, 4 runs (10 atoms, 11 bands): from 26 s (156 irreducible k-points) to 44 s (70 irreducible k-points) on 4 vCPUs (Intel Xeon), summing to 2.2 min.", "Together these used 27 vCPU-minutes."]}}